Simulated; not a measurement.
{"formula": "LiIrAl2", "space_group": "Fm-3m", "property": "optical response and colour of a metal", "method": {"name": "r²SCAN", "program": "dft", "known_error": "In our tests on 21 metals, its reflectance near 633 nm missed the measured one by 4 percentage points in the median, but by 19 to 28 in copper, TiN and AuAl₂, and in an earlier test by 38 in VN."}, "notes": ["The spectrum is that of independent particles, without local fields or spin–orbit coupling. The free electrons' damping isn't calculated, but taken as 0.1 eV. The transitions between bands are smeared by 0.1 eV, and their lifetimes, which would smooth peaks and dips, are left out.", "A reflectance is a flat surface's at normal incidence, and the colour is that of its mirror reflection in daylight. They and ε are means over polarisations. The film is free-standing and has that mean ε, and the sunlight is AM1.5G. The sphere is far smaller than the wavelength, and a value for a range is a mean over photon energy. The dip is the lowest clear local minimum from 390 to 750 nm, and its place is only rough.", "The lowest plasmon is taken as the first energy at which ε₁ rises through zero with an ε₂ under 2, or under 5 if that zero is sharp. The strongest peak of energy loss can lie far higher."], "values": {"unscreened_plasma_energy_of_free_electrons_eV": 7.25, "lowest_plasmon_eV": 3.83, "interband_onset_eV": null, "width_of_clear_window_above_plasmon_eV": 0.0, "reflectance_percent": {"450 nm": 40, "550 nm": 40, "633 nm": 74, "650 nm": 78}, "permittivity_at_633_nm": {"ε1": -7.4, "ε2": 4.0}, "dip_in_reflectance": {"wavelength_nm": 520, "reflectance_percent": 34}, "interband_ε2": {"0.5 eV": 37, "0.75 eV": 30, "1 eV": 20, "1.25 eV": 11, "1.5 eV": 6.3, "2 eV": 3.4, "3 eV": 8.7, "5 eV": 7.2}, "plasmonic_quality_−ε1/ε2_at_633_nm": 1.8, "colour_CIELAB": {"L*": 74, "a*": 23, "b*": 8, "C*": 24}, "sunlight_absorbed_by_an_opaque_piece_percent": 29, "daylight_through_a_10_nm_film_percent": 57, "absorption_of_a_small_sphere_in_water_um2_per_um3": {"400 to 700 nm": 31, "700 to 1350 nm": 2.7}, "mean_interband_ε2_from_800_to_2500_nm": 20}, "structure": {"cell": {"a": 6.002}, "sites": [["Li", "4a", 0, 0, 0], ["Ir", "4b", 0.5, 0.5, 0.5], ["Al", "8c", 0.25, 0.25, 0.25]], "relaxed_in": "r²SCAN", "starting_structure": "a measured one from the Crystallography Open Database"}, "ground_state": {"method": "r²SCAN", "program": "dft", "energy_above_hull_meV_per_atom": 0, "magnetic_order": "none"}, "notes_on_the_results": {"notes": ["The mean ε₁ first rises through zero at 2.36 eV, but with an ε₂ of 6.0 that is too damped to count as a plasmon. The lowest zero that is sharp, or has little loss, is the plasmon at 3.83 eV.", "Up to 8 eV, the mean ε₂ of the transitions between bands has local peaks of 38 at 0.6 eV, 8.9 at 2.8 eV and 9.2 at 5.6 eV. It is already over 1 at 0.3 eV, the lowest energy that is looked at, so no onset is given. It is over 1 at the plasmon, so no clear window, in which it would stay under 1, opens there.", "Between 0.5 and 5 eV, a small sphere of it in water absorbs with its most prominent peak at 3.76 eV, where its cross-section for each volume is 62 μm² per μm³ and ε is −0.97 + 5.3i. The sphere's plasmon needs ε₁ near −3.5 and a small ε₂."]}, "run_times": {"this_property": ["r²SCAN single point with independent-particle optics (4 atoms, 10×10×10 k-mesh, 23 empty bands): 18 s on 4 vCPUs (AMD EPYC)."]}}